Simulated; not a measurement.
{"formula": "Ba2Pt3AuBi4", "space_group": "P-4m2", "property": "Bader charges", "method": {"name": "r²SCAN+rVV10, with Bader's analysis of the density", "program": "our DFT code", "known_error": "In our tests on over 100 crystals, our DFT code's and VASP's mean charges of an element differed by 0.01 e in the median, and by about 0.3 e at most, in perchlorates, where our DFT code's match a calculation with all the electrons."}, "notes": ["Sites are numbered by element in the order of the structure's list, and are given only where an element's atoms differ by 0.05 e or more.", "A Bader charge is not an oxidation state: in a salt it's usually smaller, and in an alloy it also counts how the atoms share the space.", "Our own script averages the atoms' charges, and gives any maximum of the density on a bond between two like atoms of a non-metal or metalloid to those atoms.", "Electrons between the atoms, as in an electride, count as an atom's unless the density has a maximum there.", "The values leave out spin–orbit coupling."], "values": {"mean_charges_e": {"Ba": 1.32, "Pt": -1.02, "Au": -0.67, "Bi": 0.28}, "charges_of_unlike_sites_e": {"Pt1": -0.9, "Pt2": -1.08, "Bi1": 0.32, "Bi2": 0.31, "Bi3": 0.24}, "mean_basin_volumes_Å3": {"Ba": 26.9, "Pt": 27.2, "Au": 25.6, "Bi": 26.1}}, "structure": {"cell": {"a": 4.944, "c": 10.852}, "sites": [["Ba", "2g", 0, 0.5, 0.2399], ["Pt", "1a", 0, 0, 0], ["Pt", "2g", 0, 0.5, 0.6196], ["Au", "1b", 0.5, 0.5, 0], ["Bi", "1c", 0.5, 0.5, 0.5], ["Bi", "1d", 0, 0, 0.5], ["Bi", "2g", 0, 0.5, 0.871]], "relaxed_in": "r²SCAN+rVV10", "starting_structure": "a calculated one from the Alexandria database"}, "ground_state": {"method": "r²SCAN+rVV10", "program": "our DFT code", "energy_above_hull_meV_per_atom": 18, "magnetic_order": "none"}, "run_times": {"this_property": ["Our DFT code, r²SCAN+rVV10 single point with Bader charges (10 atoms, 384 k-points): 57 s on 4 vCPUs (AMD EPYC)."]}}